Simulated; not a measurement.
{"formula": "Mg2Cd3Se5", "space_group": "I-4m2", "property": "point defect", "of": {"defect": "Cd on Mg's site"}, "method": {"name": "HSE06 supercell at one k-point, with the atoms held where r²SCAN+rVV10 left them after a search in PBEsol, and corrected for its size", "program": "VASP 6.6.1, with our DFT code for the band gap and the permittivities, and pydefect 0.10.1 for the correction"}, "notes": ["Charges from +2 to −2 were calculated, in a supercell of 50 atoms whose images lie 9.6 Å apart. There, at one mean-value k-point, away from Γ, VASP relaxed 16 defect structures with PBEsol, and then, with r²SCAN+rVV10, the best at each charge that the defect held. A relaxation stops, often at its first step in the second functional, once it is predicted to gain under 4 meV more in the first or 8 meV in the second, and that gain is counted. One that runs out of steps may have up to 50 meV left. The size correction (after Kumagai and Oba) uses a static permittivity of 8.2 to 8.4 by axis.", "VASP then ran HSE06 on one of the defect's structures and on the perfect cell, with the atoms held. Those are the states that were stable in r²SCAN or might become so, and the hybrid hasn't tested any other charge. The valence-band top is the perfect cell's highest level, moved by r²SCAN's step from its k-point to the true top, and the gap of 2.3 eV is HSE06's by our DFT code.", "An electron that might trap itself beside it wasn't sought. Only the nearest neighbours are listed, so longer bonds may be left out.", "The remaining notes are on the crystal's structure and ground state.", "The gap in r²SCAN+rVV10 is typically 20 to 30% too narrow, by our tests."], "values": {"host_band_gap_eV": 2.25, "stable_charges": [0], "transition_levels": []}, "structure": {"cell": {"a": 4.272, "c": 30.034}, "sites": [["Mg", "4e", 0, 0, 0.4008], ["Cd", "2a", 0, 0, 0], ["Cd", "4e", 0, 0, 0.1984], ["Se", "2c", 0, 0.5, 0.25], ["Se", "4f", 0, 0.5, 0.0518], ["Se", "4f", 0, 0.5, 0.6466]], "relaxed_in": "r²SCAN+rVV10", "starting_structure": "a calculated one, made by putting other elements into a structure from the Materials Project or the Crystallography Open Database and relaxing it with the learned potential PET-OMat"}, "ground_state": {"method": "r²SCAN+rVV10", "program": "our DFT code", "energy_above_hull_meV_per_atom": 12, "magnetic_order": "none"}, "notes_on_the_results": {"notes": ["The defect is neutral at every Fermi level, with no level found in the gap. No positive state was found to be stable in the gap. No negative state was found to be stable in the gap.", "Counting from the valence-band top, the study from r²SCAN+rVV10's energies, in the same gap, has no level in the gap.", "At a charge of 0, it has 4 Se at 2.65 Å, where Mg had 4 Se at 2.57 Å."], "on_the_method": {"known_error": "This sort of defect wasn't checked systematically, but donors' levels deeper than 0.1 eV were 0.3 eV from measured ones on average, and anion vacancies' 0.5 eV."}}, "run_times": {"this_property": ["Our DFT code, r²SCAN single point, 2 runs (10 atoms): 13 s (49 k-points) and 19 s (144 k-points) on 4 vCPUs (AMD EPYC).", "Our DFT code, r²SCAN single point with band energies, 2 runs (10 atoms, 49 k-points): 12 s (bands at 3 k-points) and 20 s (bands at 33 k-points) on 4 vCPUs (AMD EPYC).", "Our DFT code, HSE06 single point (10 atoms, 49 k-points): 53 s on 16 vCPUs (AMD EPYC).", "Our DFT code, r²SCAN single point with band energies (10 atoms, 81 k-points, bands at 4 k-points): 10 s on 4 vCPUs (Intel Xeon 6975P-C).", "Our DFT code, r²SCAN DFPT Γ-point phonons, permittivity and Born charges with their ground state (10 atoms, 81 k-points, further k-points of its own for the field's response): 3.2 min on 4 vCPUs (Intel Xeon 6975P-C).", "pydefect, finite-size charge corrections, 15 runs: 2 to 4 s each on 4 vCPUs (AMD EPYC), summing to 37 s.", "Its runs, timed or not, include those on the perfect crystal, and the semilocal search for the defect's structures."]}}